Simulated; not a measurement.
{"formula": "K2VO2F3", "space_group": "Pnma", "property": "orbital make-up of the electronic states", "method": {"name": "r²SCAN, with Löwdin's projections of the states", "program": "our DFT code", "known_error": "In our tests on 61 crystals, our DFT code and VASP agreed within 0.05 eV on a centre and 1 point on a share nine times in ten, but another choice of orbitals often changes a share by 10 to 60% of itself, and typically moves a centre by 0.1 eV, or by 0.3 for an early metal's d and 0.7 for a metal's p."}, "notes": ["Our DFT code projects the states on free atoms' orbitals, made orthogonal by Löwdin's method, and our own script averages over energy, so counts and shares are approximate.", "A shell's centre is the mean energy of the middle 80% of its filled states, over all its element's atoms, and its marks are the means around their 10% and 90% points. Its count includes its share of the bonds, so a formally empty shell has one too.", "What a shell has below the lowest energy that is counted, as in the 2s bands of N, O and F, is left out, so its count can be short.", "Energies are from the valence-band top, and states are counted down to −12 eV, or −17 for K 3p. A shell may have gaps between its marks, so its centre is a mean and needn't be a level. Weight in a distant band can pull a mark far out, and the centre too.", "The shares of the highest filled and the lowest empty state are means over any states that are degenerate with them. Those within 0.3 eV can differ, since a flatter band nearby can outweigh that state.", "The rest of the states lies in shells that aren't named, such as most elements' outer s, or in no orbital, as between the atoms. Most metals' empty p shells aren't projected on, so their neighbours' counts and shares take in part of that weight.", "The remaining notes are on the crystal's structure and ground state.", "In a chromate or an alkali metal's vanadate, the gap in r²SCAN can be too wide, as four were by 15 to 23% in our tests."], "values": {"filled_shells": {"K 3p": {"electrons_per_atom": 6.0, "centre_eV": -10.93, "lower_mark_eV": -11.1, "upper_mark_eV": -10.8}, "V 3d": {"electrons_per_atom": 2.9, "centre_eV": -3.18, "lower_mark_eV": -4.4, "upper_mark_eV": -1.4}, "O 2p": {"electrons_per_atom": 4.7, "centre_eV": -1.74, "lower_mark_eV": -3.4, "upper_mark_eV": -0.3}, "F 2p": {"electrons_per_atom": 5.7, "centre_eV": -3.06, "lower_mark_eV": -4.4, "upper_mark_eV": -1.5}}, "shares_within_0.3_eV_of_the_valence_band_top_percent": {"O 2p": 88, "F 2p": 10, "the rest": 1}, "shares_within_0.3_eV_of_the_conduction_band_bottom_percent": {"V 3d": 71, "O 2p": 18, "F 2p": 7, "the rest": 4}, "shares_of_the_highest_filled_state_percent": {"O 2p": 89, "F 2p": 10, "the rest": 1}, "shares_of_the_lowest_empty_state_percent": {"V 3d": 73, "O 2p": 15, "F 2p": 7, "the rest": 6}}, "structure": {"cell": {"a": 7.301, "b": 5.643, "c": 11.335}, "sites": [["K", "4c", 0.0273, 0.25, 0.2147], ["K", "4c", 0.3128, 0.25, 0.9113], ["V", "4c", 0.2973, 0.25, 0.5713], ["O", "8d", 0.1758, 0.0226, 0.6137], ["F", "4a", 0, 0, 0], ["F", "4c", 0.2273, 0.25, 0.4105], ["F", "4c", 0.4677, 0.25, 0.6934]], "relaxed_in": "r²SCAN", "starting_structure": "a calculated one from the Materials Project"}, "ground_state": {"method": "r²SCAN", "program": "our DFT code", "energy_above_hull_meV_per_atom": 0, "magnetic_order": "none"}, "notes_on_the_results": {"notes": ["The highest energy at which K 3p holds most of the states is −10.77 eV, and the next band begins 6.10 eV above that."]}, "run_times": {"this_property": ["Our DFT code, r²SCAN single point with density of states (32 atoms, 60 k-points, 400-point k-mesh for the density of states): 66 s on 16 vCPUs (AMD EPYC)."]}}